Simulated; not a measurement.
{"formula": "CsPt4O8", "space_group": "R-3m", "property": "orbital make-up of the electronic states", "method": {"name": "r²SCAN, with Löwdin's projections of the states", "program": "our DFT code", "known_error": "In our tests on 61 crystals, our DFT code and VASP agreed within 0.05 eV on a centre and 1 point on a share nine times in ten, but another choice of orbitals often changes a share by 10 to 60% of itself, and typically moves a centre by 0.1 eV, or by 0.3 for an early metal's d and 0.7 for a metal's p."}, "notes": ["Our DFT code projects the states on free atoms' orbitals, made orthogonal by Löwdin's method, and our own script averages over energy, so counts and shares are approximate.", "A shell's centre is the mean energy of the middle 80% of its filled states, over all its element's atoms, and its marks are the means around their 10% and 90% points. Its count includes its share of the bonds, so a formally empty shell has one too.", "What a shell has below the lowest energy that is counted, as in the 2s bands of N, O and F, is left out, so its count can be short.", "Energies are from the Fermi level, and states are counted down to −12 eV, or −17 for Cs 5p. A shell may have gaps between its marks, so its centre is a mean and needn't be a level. Weight in a distant band can pull a mark far out, and the centre too.", "Densities of states are of both spins, and are converged to about 5%, except beside narrow peaks and in dips. Those at the Fermi level are averaged over about 0.1 eV, so beside a steep edge they take in its tail.", "The empty d shell of Cs isn't projected on, though those of Ca, Sr and Ba are. So the other atoms' figures take in part of that weight, and can read up to about a fifth higher than they would beside one of those three.", "The rest of the states lies in shells that aren't named, such as most elements' outer s, or in no orbital, as between the atoms. Most metals' empty p shells aren't projected on, so their neighbours' counts and shares take in part of that weight.", "These states are calculated without spin–orbit coupling, which would split Cs 5p and Pt 5d.", "The remaining notes are on the crystal's structure and ground state.", "Without a U, r²SCAN can turn an insulating oxide or halide with moments into a metal.", "r²SCAN can give a metal moments that are too large, or that the real one lacks, and can choose the wrong order."], "caution": "The crystal's structure or ground state is in some doubt; see the notes after the results.", "values": {"filled_shells": {"Cs 5p": {"electrons_per_atom": 6.0, "centre_eV": -9.28, "lower_mark_eV": -9.7, "upper_mark_eV": -8.2}, "Pt 5d": {"electrons_per_atom": 7.8, "centre_eV": -5.23, "lower_mark_eV": -8.8, "upper_mark_eV": -2.6}, "O 2p": {"electrons_per_atom": 4.8, "centre_eV": -5.98, "lower_mark_eV": -8.8, "upper_mark_eV": -2.8}}, "states_at_the_fermi_level_per_eV_per_atom": 0.53, "mean_states_per_eV_per_atom_in_ranges_from_the_fermi_level": {"−1.5 to 0 eV": 0.054, "−0.3 to 0 eV": 0.27, "0 to 0.3 eV": 0.59, "0 to 1.5 eV": 0.69}, "shares_at_the_fermi_level_percent": {"Pt 5d": 52, "O 2p": 39, "the rest": 9}, "states_at_the_fermi_level_per_eV_per_atom_of_its_element": {"Pt 5d": 0.89, "O 2p": 0.34}}, "structure": {"cell": {"a": 6.313, "c": 20.982}, "sites": [["Cs", "3a", 0, 0, 0], ["Pt", "3b", 0, 0, 0.5], ["Pt", "9d", 0.5, 0, 0.5], ["O", "6c", 0, 0, 0.2098], ["O", "18h", 0.1638, 0.8362, 0.5458]], "relaxed_in": "r²SCAN", "starting_structure": "a calculated one from the Alexandria database"}, "ground_state": {"method": "r²SCAN", "program": "our DFT code", "energy_above_hull_meV_per_atom": 37, "magnetic_order": "ferromagnetic", "kind_of_order_is_decided_in_this_method": false}, "notes_on_the_results": {"notes": ["Within 1.5 eV of the Fermi level the density of states, per eV and atom and averaged over about 0.1 eV, is highest (1.17) at +0.40 eV. It stays above half of that from +0.18 to +0.58 eV. Unaveraged, it is under 0.002, as in a gap or a very light band, from about −1.88 to −0.13 eV.", "The remaining notes are on the crystal's structure and ground state.", "The magnetic order is undecided, since the lowest states are too close to rank with confidence.", "The ground state's Fermi level lies about 0.1 eV above a gap of about 1.8 eV, with 1 electron between them for every 13 atoms."]}, "run_times": {"this_property": ["Our DFT code, r²SCAN single point with density of states (13 atoms, 7×7×7 k-mesh, 13×13×13 k-mesh for the density of states, spin-polarised): 82 s on 16 vCPUs (Intel Xeon)."]}}